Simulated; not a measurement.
{"material": "CdPSe₃ on MoSi₂N₄", "family": "stacked monolayers of unlike semiconductors", "design": {"first": "MoSi2N4", "second": "CdPSe3"}, "what": "The band offsets of one monolayer on another. The barrier for an electron is the second sheet's conduction edge less the first's, and for a hole the first's valence edge less the second's. Where a sheet's two faces are of different elements, the one named last faces the other sheet. A polar sheet's free structure may be given either way up. No sheet's stability was tested. Structures are Cartesian, in Å.", "method": "Each free sheet is relaxed in r²SCAN+rVV10 within its structure type, after a rough relaxation in PBEsol. Its band edges against the vacuum are HSE06's, with r²SCAN's shift by spin–orbit coupling. A slightly strained common cell, relaxed in r²SCAN+rVV10, adds the dipole that joining makes. It stands for a twisted or incommensurate stack, on which the spacing and binding depend. The sheets' mixing of states and screening of each other are left out, as are excitons, and an alloy is one ordered cell. All is in VASP, without spin polarisation.", "check_against_measurements": {"summary": "No barrier for electrons was scored against a measurement in this family. Five between dichalcogenides of Mo, W or Pt were missed by 0.07 eV on average (Baranowski 2017, Li 2021, Catanzaro 2023, Zhao 2024, Zhang 2025). The one that was found for another sheet, from MoS₂ into BN, is converted from two measurements for holes that disagree (Xing 2020, Huberich 2026), and the calculation is 1.3 eV under their mean. The barrier for holes failed its check, mostly through doubtful measurements that it missed by up to 2.8 eV, as from WSe₂ into SnS₂ (Zribi 2019). It was 0.4 to 0.5 eV too small into BN from three dichalcogenides (Ulstrup 2019, Sushko 2020, Magorrian 2022), and 0.4 too large from MoSe₂ into PbI₂ (Xiao 2020). From WS₂ into GaS it is 0.97 eV, against 0.58 for stoichiometric GaS and 0.92 for a sulphur-poor film (Lu 2021). The least change below is a guess from those misses. No binding energy was checked.", "properties": {"barrier for electrons": {"bar": "unchecked", "least_change_taken_as_resolved": "0.6 eV"}}, "failed": {"barrier for holes": "an error in a change of 1.12 eV, against a bar of 0.35 and 1.07 for predicting no change, mostly through three doubtful measurements among nine"}}, "caution": "Some of these results are doubtful; see the notes after them.", "first": {"name": "MoSi2N4", "formula": "MoSi2N4", "structure_type": "seven planes, like MoSi₂N₄", "edges_against_the_facing_vacuum_eV": {"r2SCAN": {"valence": -5.444, "conduction": -3.516}, "HSE06": {"valence": -5.892, "conduction": -3.493}, "HSE06_with_spin_orbit_shift": {"valence": -5.893, "conduction": -3.497}}, "edges_in_this_cell's_zone": ["Γ", "K"], "gap_eV": 2.396, "least_direct_gap_eV": 2.538, "vacuum_rise_from_far_to_facing_side_eV": -0.0, "before_relaxing": {"symbols": ["N", "Si", "N", "Mo", "N", "Si", "N"], "cell": [[2.9484, 0.0, 0.0], [-1.4742, 2.553389, 0.0], [0.0, 0.0, 21.283563]], "positions": [[1.4742, 0.85113, 7.0], [0.0, 1.70226, 7.643982], [0.0, 1.70226, 9.463982], [0.0, 0.0, 10.641782], [0.0, 1.70226, 11.819581], [0.0, 1.70226, 13.639581], [1.4742, 0.85113, 14.283563]]}, "relaxed": {"symbols": ["N", "Si", "N", "Mo", "N", "Si", "N"], "cell": [[2.891217, 0.0, 0.0], [-1.445609, 2.503867, 0.0], [0.0, 0.0, 20.957404]], "positions": [[1.445609, 0.834622, 7.0], [0.0, 1.669245, 7.495911], [0.0, 1.669245, 9.231317], [0.0, -0.0, 10.478702], [0.0, 1.669245, 11.726088], [0.0, 1.669245, 13.461494], [1.445609, 0.834622, 13.957404]]}}, "second": {"name": "CdPSe3", "formula": "CdPSe3", "structure_type": "a honeycomb of cations around pairs of P, like FePS₃", "edges_against_the_facing_vacuum_eV": {"r2SCAN": {"valence": -5.884, "conduction": -4.01}, "HSE06": {"valence": -6.225, "conduction": -3.851}, "HSE06_with_spin_orbit_shift": {"valence": -6.217, "conduction": -3.848}}, "edges_in_this_cell's_zone": ["K", "Γ"], "gap_eV": 2.368, "least_direct_gap_eV": 2.608, "vacuum_rise_from_far_to_facing_side_eV": 0.0, "before_relaxing": {"symbols": ["Cd", "Cd", "Se", "Se", "Se", "Se", "Se", "Se", "P", "P"], "cell": [[6.65399, 0.0, 0.0], [-3.326995, 5.762524, 0.0], [0.0, 0.0, 17.541777]], "positions": [[0.0, 0.0, 8.876897], [3.326995, 1.920841, 8.66488], [-1.003358, 1.968342, 7.0], [1.120682, 2.036079, 10.541777], [-1.120682, 5.647286, 7.0], [-2.124039, 3.773946, 10.541777], [1.003358, 5.715023, 10.541777], [2.124039, 3.90942, 7.0], [0.0, 3.841683, 7.637101], [0.0, 3.841683, 9.904676]]}, "relaxed": {"symbols": ["Cd", "Cd", "Se", "Se", "Se", "Se", "Se", "Se", "P", "P"], "cell": [[6.523914, 1e-06, 0.0], [-3.261958, 5.649875, 0.0], [0.0, 0.0, 17.546954]], "positions": [[0.0, 0.0, 8.832811], [3.261957, 1.883292, 8.714143], [-1.013118, 1.935481, 7.0], [1.079222, 1.973647, 10.546954], [-1.079223, 5.559521, 7.0], [-2.09234, 3.728418, 10.546954], [1.013117, 5.597686, 10.546954], [2.09234, 3.804749, 7.0], [-0.0, 3.766584, 7.644017], [-0.0, 3.766584, 9.902937]]}}, "alignment": "type II, with electrons in CdPSe₃ and holes in MoSi₂N₄, 2.14 eV apart", "barriers_from_first_into_second_eV": {"electron": -0.258, "hole": 0.23}, "stack": {"principal_strains": [[-0.0114, -0.0114], [0.0118, 0.0118]], "spacing_A": 3.397, "rigid_binding_meV_per_A2": 15.72, "rise_of_second_sheet_by_the_dipole_eV": 0.094, "before_relaxing": {"symbols": ["N", "Si", "N", "Mo", "N", "Si", "N", "N", "Si", "N", "Mo", "N", "Si", "N", "N", "Si", "N", "Mo", "N", "Si", "N", "N", "Si", "N", "Mo", "N", "Si", "N", "N", "Si", "N", "Mo", "N", "Si", "N", "N", "Si", "N", "Mo", "N", "Si", "N", "N", "Si", "N", "Mo", "N", "Si", "N", "N", "Si", "N", "Mo", "N", "Si", "N", "N", "Si", "N", "Mo", "N", "Si", "N", "N", "Si", "N", "Mo", "N", "Si", "N", "N", "Si", "N", "Mo", "N", "Si", "N", "N", "Si", "N", "Mo", "N", "Si", "N", "N", "Si", "N", "Mo", "N", "Si", "N", "N", "Si", "N", "Mo", "N", "Si", "N", "N", "Si", "N", "Mo", "N", "Si", "N", "N", "Si", "N", "Mo", "N", "Si", "N", "Cd", "Cd", "Se", "Se", "Se", "Se", "Se", "Se", "P", "P", "Cd", "Cd", "Se", "Se", "Se", "Se", "Se", "Se", "P", "P", "Cd", "Cd", "Se", "Se", "Se", "Se", "Se", "Se", "P", "P"], "cell": [[11.433078, 0.0, 0.0], [-5.71654, 9.901335, 0.0], [0.0, 0.0, 27.636358]], "positions": [[1.429135, 0.825111, 7.0], [0.0, 1.650223, 7.495911], [0.0, 1.650223, 9.231317], [0.0, 0.0, 10.478702], [0.0, 1.650223, 11.726088], [0.0, 1.650223, 13.461494], [1.429135, 0.825111, 13.957404], [0.0, 3.300445, 7.0], [-1.429135, 4.125557, 7.495911], [-1.429135, 4.125557, 9.231317], [-1.429135, 2.475334, 10.478702], [-1.429135, 4.125557, 11.726088], [-1.429135, 4.125557, 13.461494], [0.0, 3.300445, 13.957404], [-1.429135, 5.775778, 7.0], [-2.85827, 6.60089, 7.495911], [-2.85827, 6.60089, 9.231317], [-2.85827, 4.950668, 10.478702], [-2.85827, 6.60089, 11.726088], [-2.85827, 6.60089, 13.461494], [-1.429135, 5.775778, 13.957404], [-2.85827, 8.251112, 7.0], [-4.287405, 9.076224, 7.495911], [-4.287405, 9.076224, 9.231317], [-4.287405, 7.426001, 10.478702], [-4.287405, 9.076224, 11.726088], [-4.287405, 9.076224, 13.461494], [-2.85827, 8.251112, 13.957404], [4.287405, 0.825111, 7.0], [2.85827, 1.650223, 7.495911], [2.85827, 1.650223, 9.231317], [2.858269, 0.0, 10.478702], [2.85827, 1.650223, 11.726088], [2.85827, 1.650223, 13.461494], [4.287405, 0.825111, 13.957404], [2.85827, 3.300445, 7.0], [1.429135, 4.125557, 7.495911], [1.429135, 4.125557, 9.231317], [1.429134, 2.475334, 10.478702], [1.429135, 4.125557, 11.726088], [1.429135, 4.125557, 13.461494], [2.85827, 3.300445, 13.957404], [1.429135, 5.775778, 7.0], [-1e-06, 6.60089, 7.495911], [-1e-06, 6.60089, 9.231317], [-1e-06, 4.950668, 10.478702], [-1e-06, 6.60089, 11.726088], [-1e-06, 6.60089, 13.461494], [1.429135, 5.775778, 13.957404], [-0.0, 8.251112, 7.0], [-1.429136, 9.076224, 7.495911], [-1.429136, 9.076224, 9.231317], [-1.429136, 7.426001, 10.478702], [-1.429136, 9.076224, 11.726088], [-1.429136, 9.076224, 13.461494], [-0.0, 8.251112, 13.957404], [7.145674, 0.825111, 7.0], [5.716539, 1.650223, 7.495911], [5.716539, 1.650223, 9.231317], [5.716539, 0.0, 10.478702], [5.716539, 1.650223, 11.726088], [5.716539, 1.650223, 13.461494], [7.145674, 0.825111, 13.957404], [5.716539, 3.300445, 7.0], [4.287404, 4.125557, 7.495911], [4.287404, 4.125557, 9.231317], [4.287404, 2.475334, 10.478702], [4.287404, 4.125557, 11.726088], [4.287404, 4.125557, 13.461494], [5.716539, 3.300445, 13.957404], [4.287404, 5.775778, 7.0], [2.858269, 6.60089, 7.495911], [2.858269, 6.60089, 9.231317], [2.858269, 4.950668, 10.478702], [2.858269, 6.60089, 11.726088], [2.858269, 6.60089, 13.461494], [4.287404, 5.775778, 13.957404], [2.858269, 8.251112, 7.0], [1.429134, 9.076224, 7.495911], [1.429134, 9.076224, 9.231317], [1.429134, 7.426001, 10.478702], [1.429134, 9.076224, 11.726088], [1.429134, 9.076224, 13.461494], [2.858269, 8.251112, 13.957404], [10.003944, 0.825111, 7.0], [8.574809, 1.650223, 7.495911], [8.574809, 1.650223, 9.231317], [8.574808, 0.0, 10.478702], [8.574809, 1.650223, 11.726088], [8.574809, 1.650223, 13.461494], [10.003944, 0.825111, 13.957404], [8.574809, 3.300445, 7.0], [7.145673, 4.125557, 7.495911], [7.145673, 4.125557, 9.231317], [7.145673, 2.475334, 10.478702], [7.145673, 4.125557, 11.726088], [7.145673, 4.125557, 13.461494], [8.574809, 3.300445, 13.957404], [7.145674, 5.775778, 7.0], [5.716538, 6.60089, 7.495911], [5.716538, 6.60089, 9.231317], [5.716538, 4.950668, 10.478702], [5.716538, 6.60089, 11.726088], [5.716538, 6.60089, 13.461494], [7.145674, 5.775778, 13.957404], [5.716539, 8.251112, 7.0], [4.287403, 9.076224, 7.495911], [4.287403, 9.076224, 9.231317], [4.287403, 7.426001, 10.478702], [4.287403, 9.076224, 11.726088], [4.287403, 9.076224, 13.461494], [5.716539, 8.251112, 13.957404], [0.309999, 6.77089, 18.803547], [-1.595514, 3.470445, 18.922215], [2.176896, 5.587473, 20.636358], [0.362805, 4.495516, 17.089404], [4.068221, 2.445373, 20.636358], [4.029604, 4.562401, 17.089404], [2.254128, 1.353417, 17.089404], [0.40142, 2.378489, 20.636358], [2.215512, 3.470444, 19.992341], [2.215512, 3.470444, 17.733421], [6.026539, 3.470445, 18.803547], [4.121025, 0.17, 18.922215], [7.893436, 2.287028, 20.636358], [6.079344, 1.195071, 17.089404], [4.06822, 9.046263, 20.636358], [9.746143, 1.261956, 17.089404], [2.254127, 7.954308, 17.089404], [0.401419, 8.979379, 20.636358], [7.932051, 0.169999, 19.992341], [7.932051, 0.169999, 17.733421], [0.31, 0.17, 18.803547], [4.121025, 6.77089, 18.922215], [-3.539643, 8.887918, 20.636358], [6.079343, 7.795962, 17.089404], [-1.648319, 5.745818, 20.636358], [-1.686935, 7.862846, 17.089404], [7.970667, 4.653863, 17.089404], [6.117958, 5.678934, 20.636358], [-3.501027, 6.770889, 19.992341], [-3.501027, 6.770889, 17.733421]]}, "relaxed": {"symbols": ["N", "Si", "N", "Mo", "N", "Si", "N", "N", "Si", "N", "Mo", "N", "Si", "N", "N", "Si", "N", "Mo", "N", "Si", "N", "N", "Si", "N", "Mo", "N", "Si", "N", "N", "Si", "N", "Mo", "N", "Si", "N", "N", "Si", "N", "Mo", "N", "Si", "N", "N", "Si", "N", "Mo", "N", "Si", "N", "N", "Si", "N", "Mo", "N", "Si", "N", "N", "Si", "N", "Mo", "N", "Si", "N", "N", "Si", "N", "Mo", "N", "Si", "N", "N", "Si", "N", "Mo", "N", "Si", "N", "N", "Si", "N", "Mo", "N", "Si", "N", "N", "Si", "N", "Mo", "N", "Si", "N", "N", "Si", "N", "Mo", "N", "Si", "N", "N", "Si", "N", "Mo", "N", "Si", "N", "N", "Si", "N", "Mo", "N", "Si", "N", "Cd", "Cd", "Se", "Se", "Se", "Se", "Se", "Se", "P", "P", "Cd", "Cd", "Se", "Se", "Se", "Se", "Se", "Se", "P", "P", "Cd", "Cd", "Se", "Se", "Se", "Se", "Se", "Se", "P", "P"], "cell": [[11.433078, 0.0, 0.0], [-5.71654, 9.901335, 0.0], [0.0, 0.0, 27.906791]], "positions": [[1.429137, 0.825126, 7.000062], [-3.1e-05, 1.650256, 7.507515], [0.00012, 1.650557, 9.237894], [7.4e-05, 5.6e-05, 10.490612], [0.000342, 1.650204, 11.744254], [0.000179, 1.649275, 13.474096], [1.427116, 0.823148, 13.980469], [-6.2e-05, 3.3005, 7.000157], [-1.42918, 4.125588, 7.507731], [-1.429195, 4.1258, 9.238488], [-1.429221, 2.475561, 10.491836], [-1.429535, 4.125547, 11.747709], [-1.42945, 4.12488, 13.478945], [-0.000815, 3.297822, 13.982537], [-1.429174, 5.775763, 7.000102], [-2.858283, 6.600853, 7.507714], [-2.858102, 6.600736, 9.238435], [8.574672, 4.950583, 10.492782], [-2.857977, 6.600645, 11.747309], [-2.858263, 6.601025, 13.478234], [-1.429078, 5.775167, 13.987893], [-2.858267, 8.251052, 7.000172], [-4.287423, 9.076195, 7.507486], [-4.287116, 9.076146, 9.237892], [7.145747, 7.425794, 10.491893], [-4.287726, 9.076079, 11.744741], [-4.288749, 9.075982, 13.474864], [-2.860891, 8.251592, 13.982337], [4.287349, 0.825093, 7.000319], [2.858222, 1.650215, 7.507872], [2.858468, 1.650333, 9.238665], [2.858382, 7.9e-05, 10.492504], [2.858262, 1.650215, 11.748382], [2.857589, 1.649709, 13.4802], [4.287311, 0.824803, 13.987693], [2.858219, 3.300432, 7.000225], [1.429062, 4.125567, 7.507773], [1.429049, 4.125682, 9.238548], [1.429356, 2.475514, 10.492371], [1.428995, 4.125764, 11.747995], [1.428331, 4.125739, 13.479401], [2.856644, 3.300303, 13.987519], [1.429032, 5.77575, 7.000111], [-7.6e-05, 6.600851, 7.507724], [-0.000172, 6.600788, 9.238556], [-0.000136, 4.950746, 10.493014], [-0.000125, 6.601041, 11.748591], [0.000171, 6.601129, 13.480209], [1.430466, 5.776985, 13.986064], [-8.7e-05, 8.251058, 7.000187], [-1.429189, 9.076182, 7.507765], [-1.429151, 9.076202, 9.238525], [-1.429104, 7.426009, 10.492847], [-1.429064, 9.076255, 11.748027], [-1.429762, 9.076201, 13.479465], [0.00023, 8.251765, 13.987637], [7.145574, 0.8251, 7.000068], [5.716478, 1.65023, 7.507856], [5.716334, 1.650355, 9.238702], [5.716285, 0.000102, 10.4927], [5.716559, 1.650154, 11.748812], [5.71738, 1.649739, 13.480632], [7.148791, 0.823568, 13.982404], [5.716479, 3.300431, 7.000032], [4.287363, 4.125525, 7.507899], [4.287402, 4.125353, 9.238804], [4.287388, 2.475357, 10.493445], [4.287194, 4.125491, 11.749309], [4.287136, 4.12583, 13.481439], [5.716886, 3.300365, 13.988465], [4.287334, 5.775707, 7.000044], [2.858178, 6.60082, 7.507652], [2.858005, 6.60056, 9.238232], [2.858252, 4.950429, 10.49278], [2.858336, 6.600485, 11.746003], [2.858987, 6.601322, 13.476392], [4.288075, 5.777867, 13.984061], [2.85815, 8.251053, 7.000279], [1.429029, 9.076202, 7.507659], [1.428713, 9.076152, 9.238252], [1.428892, 7.425819, 10.492343], [1.428491, 9.075965, 11.746164], [1.42954, 9.075667, 13.476711], [2.860356, 8.252118, 13.975707], [10.003874, 0.825137, 7.000203], [8.574718, 1.650223, 7.507634], [8.574495, 1.650475, 9.238162], [8.574404, 0.000125, 10.491389], [8.574758, 1.650677, 11.745774], [8.575823, 1.649952, 13.476293], [10.005264, 0.823732, 13.974176], [8.574749, 3.300475, 7.000285], [7.145595, 4.125536, 7.507836], [7.145485, 4.125533, 9.238657], [7.145407, 2.475469, 10.492801], [7.145662, 4.125525, 11.748628], [7.14562, 4.126014, 13.480372], [8.574863, 3.299233, 13.986437], [7.14566, 5.77573, 7.000254], [5.716484, 6.600839, 7.507599], [5.716572, 6.600515, 9.238141], [5.716411, 4.950465, 10.493005], [5.716436, 6.600988, 11.745953], [5.716272, 6.60209, 13.476659], [7.144893, 5.777856, 13.984215], [5.716512, 8.251056, 7.0], [4.287343, 9.076191, 7.507384], [4.287182, 9.076164, 9.237559], [4.287303, 7.425731, 10.491222], [4.287353, 9.076288, 11.742179], [4.28735, 9.076687, 13.47151], [5.714194, 8.253026, 13.976329], [0.309612, 6.771107, 19.084015], [-1.596717, 3.470491, 19.201064], [2.178788, 5.571576, 20.905556], [0.377756, 4.491105, 17.38083], [4.053735, 2.452533, 20.906119], [4.017871, 4.55399, 17.377656], [2.25428, 1.369703, 17.379449], [0.414289, 2.388243, 20.904927], [2.215684, 3.470858, 20.271625], [2.217263, 3.471188, 18.013909], [6.026128, 3.470173, 19.083578], [4.120726, 0.17009, 19.200658], [7.894907, 2.271167, 20.905719], [6.089864, 1.189781, 17.381473], [4.053747, 9.053552, 20.904709], [9.732317, 1.255672, 17.384148], [2.249779, 7.967813, 17.385274], [0.41386, 8.989174, 20.90654], [7.93046, 0.170321, 20.272221], [7.931449, 0.170592, 18.014039], [0.310375, 0.170224, 19.085243], [4.120465, 6.769921, 19.201548], [-3.538002, 8.87191, 20.90434], [6.096979, 7.787526, 17.378575], [-1.662154, 5.752457, 20.906791], [-1.695424, 7.852631, 17.379722], [7.972018, 4.666946, 17.378596], [6.13072, 5.688784, 20.904849], [-3.500251, 6.770154, 20.271842], [-3.497863, 6.769708, 18.014122]]}}, "notes_on_the_results": {"warnings": ["One barrier is too near zero for this method to settle the type of alignment."]}, "run_times": ["r²SCAN+rVV10 relaxation of a free sheet in VASP, on 11×11 k-points (7 atoms): 274 s on 16 vCPUs (AMD EPYC).", "r²SCAN and HSE06 bands of a free sheet in VASP, on 18×18 k-points (7 atoms): 652 s on 16 vCPUs (AMD EPYC).", "r²SCAN bands of a free sheet with spin–orbit coupling in VASP, on 36×36 k-points (7 atoms): 865 s on 16 vCPUs (AMD EPYC).", "r²SCAN+rVV10 relaxation of a free sheet in VASP, on 5×5 k-points (10 atoms): 875 s on 16 vCPUs (AMD EPYC).", "r²SCAN and HSE06 bands of a free sheet in VASP, on 6×6 k-points (10 atoms): 151 s on 60 vCPUs (AMD EPYC).", "r²SCAN bands of a free sheet with spin–orbit coupling in VASP, on 6×6 k-points (10 atoms): 87 s on 60 vCPUs (AMD EPYC).", "r²SCAN+rVV10 search for the stack's spacing in VASP, on 2×2 k-points (142 atoms): 2,052 s on 60 vCPUs (Intel Xeon).", "r²SCAN+rVV10 relaxation of the stack in VASP, on 2×2 k-points, 2 runs (142 atoms): 1,866 to 2,676 s each on 60 vCPUs (AMD EPYC, Intel Xeon).", "r²SCAN+rVV10 energy and dipole of the stack in VASP, on 2×2 k-points (142 atoms): 1,035 s on 60 vCPUs (AMD EPYC).", "r²SCAN+rVV10 energy and dipole of the stack's lower sheet in VASP, on 2×2 k-points (112 atoms): 832 s on 60 vCPUs (Intel Xeon).", "r²SCAN+rVV10 energy and dipole of the stack's upper sheet in VASP, on 2×2 k-points (30 atoms): 165 s on 60 vCPUs (AMD EPYC)."]}